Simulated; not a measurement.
{"material": "amorphous Co₆₃Ti₁₄Ta₁₂B₁₁", "nominal_atomic_percent": {"B": 11.0, "Co": 63.0, "Ta": 12.0, "Ti": 14.0}, "how_its_cells_were_made": "The learned potential PET-OMat-S 1.0 cooled 4 melts of about 100 atoms (starting temperature 3800 to 4500 K) at 100 to 120 K/ps, with its pressure corrected to DFT's, to 45% of their starting temperature, and then to 300 K in a few ps. VASP, in r²SCAN at one k-point, with collinear spin from a ferromagnetic start, then relaxed each glass's atoms and volume at 0 K. So fast a quench leaves more disorder than a real glass has, and the composition may really crystallise or unmix.", "cell": "Number 4 of 4. One cell's values scatter about the glass's.", "atoms_in_the_cell": {"B": 11, "Co": 63, "Ta": 12, "Ti": 14}, "structure": {"method": "A learned potential's quench, relaxed in r²SCAN by VASP.", "cubic_cell_side_angstrom": 10.554, "positions_angstrom": {"B": [[9.48, 1.26, 0.95], [3.91, 7.84, 7.38], [2.9, 7.96, 8.82], [9.11, 9.58, 8.05], [5.41, 0.04, 4.85], [8.63, 5.66, 6.01], [8.85, 4.56, 9.62], [8.01, 6.61, 3.21], [5.25, 4.57, 8.54], [5.26, 0.72, 9.13], [8.92, 2.67, 1.8]], "Co": [[0.42, 0.42, 5.55], [1.16, 2.49, 4.63], [7.95, 4.35, 0.81], [6.0, 0.09, 2.82], [7.12, 9.58, 0.87], [3.15, 0.91, 9.04], [2.21, 6.75, 7.41], [7.67, 6.97, 1.19], [3.23, 4.69, 9.57], [9.83, 7.25, 2.53], [9.16, 10.18, 4.28], [0.03, 2.65, 6.73], [2.6, 0.25, 1.48], [5.56, 3.28, 6.94], [1.41, 8.61, 5.8], [7.9, 4.91, 4.39], [4.45, 6.51, 9.02], [7.22, 1.24, 4.86], [3.54, 7.59, 5.33], [10.16, 4.49, 5.26], [1.14, 8.67, 1.16], [7.27, 6.0, 9.42], [5.63, 4.31, 4.8], [6.31, 5.59, 2.6], [6.04, 7.82, 10.18], [9.06, 4.74, 7.7], [5.07, 1.9, 4.21], [8.83, 0.76, 6.81], [1.49, 6.53, 2.02], [9.36, 2.36, 4.1], [1.36, 4.57, 0.55], [4.45, 9.28, 8.77], [9.86, 9.01, 6.31], [3.48, 3.18, 5.16], [0.48, 8.8, 3.72], [5.01, 2.64, 9.42], [4.44, 3.82, 2.77], [5.13, 1.96, 1.58], [1.77, 4.44, 6.18], [5.52, 7.84, 1.99], [8.18, 0.79, 2.53], [2.97, 1.88, 3.03], [8.57, 8.23, 9.81], [1.33, 2.57, 8.99], [9.09, 7.26, 4.82], [2.58, 9.65, 7.39], [10.02, 3.34, 0.19], [7.14, 3.7, 8.92], [2.15, 1.52, 6.72], [6.96, 1.53, 8.05], [1.84, 6.74, 10.01], [5.09, 8.81, 3.97], [3.74, 7.89, 0.43], [7.66, 8.65, 3.14], [0.49, 0.3, 8.0], [0.0, 6.49, 6.68], [0.62, 2.61, 2.03], [9.03, 0.14, 9.68], [2.3, 9.47, 9.94], [3.52, 5.67, 1.23], [5.95, 7.56, 7.55], [6.74, 5.33, 7.03], [4.89, 9.24, 6.29]], "Ta": [[7.29, 9.48, 5.78], [3.02, 2.7, 0.53], [8.4, 7.34, 7.56], [7.17, 1.68, 0.18], [3.02, 0.06, 4.8], [9.63, 4.74, 2.7], [9.95, 6.36, 0.15], [9.47, 9.42, 1.27], [6.84, 9.7, 8.72], [4.77, 10.24, 0.55], [1.34, 6.44, 4.62], [6.42, 6.92, 5.05]], "Ti": [[0.8, 0.74, 10.45], [2.03, 4.17, 3.05], [0.59, 0.53, 2.94], [0.73, 4.87, 8.51], [6.96, 3.11, 2.92], [4.08, 6.06, 3.62], [7.96, 3.2, 6.2], [0.44, 8.37, 8.74], [3.29, 3.24, 7.8], [5.6, 4.51, 0.42], [9.37, 2.34, 8.77], [4.81, 0.94, 6.91], [2.91, 8.58, 2.84], [4.14, 5.56, 6.49]]}}, "density": {"method": "The volume that VASP's r²SCAN gave after the learned potential's quench.", "known_error": "Against 31 measured amorphous metals it was 3% high on average, and its root-mean-square error in a change was 9%.", "g_per_cm3": 9.43}}